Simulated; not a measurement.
{"formula": "AgPd(SO4)2", "space_group": "C2/m", "property": "lattice thermal conductivity", "of": {"temperature_K": 600}, "method": {"name": "the phonons' Boltzmann equation with three-phonon, four-phonon and isotope scattering but none by spins, and wave-like tunnelling between branches, on forces from r²SCAN", "program": "The DFT code, phono3py 4.13 and FourPhonon 1.3, with our own scripts for the force constants", "known_error": "In our tests near 300 K, some in PBEsol, crystals that were too anharmonic for this method or had imaginary modes came out at 0.3 to 4 times the measured value."}, "notes": ["The crystal is taken as perfectly ordered, and any mixing of its elements on one kind of site, as in a solid solution, would usually lower the conductivity, and greatly if their masses differ widely.", "The forces are those of the antiferromagnetic state that was calculated, at 0 K. Heat that the spins carry is left out, and so is their scattering of phonons. That scattering would lower the lattice's part, above all where the spins are disordered. In our test at 300 K, MnF₂, MnO and MnTe, and NiO and Fe₂O₃ with a U, came out at 0.7 to 1.4 times their measured conductivities, but Cr₂O₃ at 3.4 times.", "An element's sites are numbered in the order in which the structure lists them.", "Wavevectors q are in the reciprocal axes of the conventional cell.", "The remaining notes are on the crystal's structure and ground state.", "r²SCAN can choose the wrong magnetic order, or give one to a crystal that really has none."], "caution": "Some of these results are doubtful; see the notes after them.", "values": {"conductivity_W_per_m_K": null}, "structure": {"cell": {"a": 8.281, "b": 5.158, "c": 7.241, "beta": 88.09}, "sites": [["Ag", "2a", 0, 0, 0], ["Pd", "2c", 0, 0, 0.5], ["S", "4i", 0.3614, 0, 0.7185], ["O", "4i", 0.2643, 0, 0.5548], ["O", "4i", 0.2767, 0, 0.8966], ["O", "8j", 0.0286, 0.2629, 0.2872]], "relaxed_in": "r²SCAN", "starting_structure": "a calculated one, made by putting other elements into a structure from the Materials Project or the Crystallography Open Database and relaxing it with the learned potential PET-OMat"}, "ground_state": {"method": "r²SCAN", "program": "dft", "energy_above_hull_meV_per_atom": 0, "magnetic_order": "antiferromagnetic"}, "notes_on_the_results": {"notes": ["The conductivity isn't settled, since the calculation gives its phonons a mean width of 14.6% of their frequencies, which is too wide for the method, whose limit is 8%. That width may be the method's error, since the crystal has stiff bonds, with phonons up to 1252 cm⁻¹, and where such bonds swing, as in a molecular ion, this method can overstate four-phonon scattering. Without four-phonon scattering, whose calculated rates are unsure once they are so high, the mean width would be 6.5%. The fitted force constants give no imaginary phonon.", "The solution itself came to 0.99 W/(m K), as a mean over directions. That and the figures below may be far off, and count as no values. In our tests, crystals that were too anharmonic mostly came out at 0.4 to 0.9 times their measured conductivities, but CuI at 4 times. The force constants were fitted to the forces in 58 randomly displaced supercells, without the long-range forces of Born charges, which couldn't be calculated.", "By direction, the solution came to 0.77 W/(m K) along a, 1.45 along b and 0.76 along c, and its principal values are 0.63, 0.91 and 1.45. The lowest lies 44° from a.", "The heat capacity is 2.80 MJ/(m³ K). In displacements as large as classical thermal motion's, the cubic forces are 20% of the harmonic ones. The strongest bonds set that figure, which says little of a loosely held atom. Over all the modes, most of which carry little heat, the phonons' widths are on average 14.6% of their frequencies, and would be 6.5% without four-phonon scattering. Four-phonon collisions make 36% of the scattering of those that carry the heat.", "Half of the heat is carried by phonons below 51 cm⁻¹, and nine tenths below 259, in a spectrum that reaches 1252 and whose widest gap runs from 667 to 849. Half is carried by free paths of over 1.6 nm, in modes that hold 1.6% of the heat capacity. Half is carried by phonons that are faster than 2.1 km/s, and half by those that live longer than 0.77 ps. These medians follow whichever modes still carry the heat, so more scattering can raise them. Those figures are of the mean over directions. In the worst one, half of the heat is carried by modes that hold 0.24% of the heat capacity, and the carriers' velocities have a median component that way of 1.4 km/s, and their lifetimes a median of 2.4 ps. In the best, those are 2.5%, 1.9 km/s and 0.41 ps.", "By frequency, in steps of 50 cm⁻¹ from zero, the shares of the heat are 49, 17, 8, 9, 6, 2, 2, 0, 0 and 1%, with 5% above 500. By branch, counted from the lowest at each wavevector, the first 6 carry 21, 23, 12, 8, 3 and 3%, and the other 30 together 31%.", "These are the 8 modes with the largest shares of the heat on this mesh of 630 wavevectors, each with its number of equivalent wavevectors, its frequency, speed and lifetime, and their joint share: branch 1 at q = (0, 1/9, 0), ×2, 13 cm⁻¹, 1.9 km/s, 29 ps, 3.5%; branch 3 at q = (1/5, 0, 0), ×2, 34 cm⁻¹, 4.2 km/s, 4.6 ps, 3.0%; branch 2 at q = (1/5, 0, 0), ×2, 14 cm⁻¹, 1.8 km/s, 22 ps, 2.7%; branch 2 at q = (0, 1/9, 1/7), ×4, 26 cm⁻¹, 2.4 km/s, 6.6 ps, 2.2%; branch 3 at q = (0, 0, 1/7), ×2, 28 cm⁻¹, 4.3 km/s, 3.8 ps, 2.0%; branch 2 at q = (0, 1/9, 0), ×2, 20 cm⁻¹, 2.9 km/s, 7.1 ps, 2.0%; branch 2 at q = (1/5, 1/9, 0), ×4, 31 cm⁻¹, 2.7 km/s, 4.1 ps, 1.8%; branch 2 at q = (1/5, 1/9, 1/7), ×4, 32 cm⁻¹, 2.6 km/s, 4.3 ps, 1.6%. The modes nearest Γ also stand for the longer waves that the mesh misses, so their shares, and those of the lowest frequencies, depend on the mesh. The four-phonon rates are sampled at random, so the lifetime and share of a mode that is scattered mostly that way can be far off.", "It would be 41% higher without four-phonon scattering, the same with one isotope of each element, and 1% lower by relaxation times, which treat every collision as resisting the flow. Tunnelling between modes gives 52% of it, or 0.52 W/(m K), which is left out of the shares of the heat above. Our own correction for the longest sound waves, which phono3py's mesh samples poorly, gives 6% of the conductivity. In grains of 100 nm, whose walls scatter every phonon, it is 0.96 W/(m K), or 97% as much. That includes 0.52 W/(m K) of tunnelling, which was calculated again with the walls' scattering added to the modes' widths. Of the heat in those grains, tunnelling aside, half is carried below 61 cm⁻¹ and nine tenths below 277, and the lowest three branches carry 52%. With tunnelling, the conductivity within such a grain is 0.73 W/(m K) along a, 1.40 along b and 0.74 along c. Tunnelling isn't calculated again for the mean values without four-phonon scattering and with one isotope of each element, but is held at 0.52 W/(m K).", "By the fitted force constants, the lowest optical mode at Γ is 54 cm⁻¹, moving the atoms mostly along b, with 71% of its kinetic energy on Ag and 14% on O; and the lowest mode of the waves that double the cell, at q = (1, 0, 1/2), is 33 cm⁻¹, moving the atoms mostly along b, with 83% of its kinetic energy on Ag and 16% on O (15% on O3). Under 40 cm⁻¹ the fit can be off by tens of cm⁻¹, and can hide a weak instability. A mode can be low because its atoms are heavy, so these shares needn't show which atom is held most loosely.", "At 600 K its phonons are strongly damped. Heat then also shifts their frequencies, which is left out, and can change the value by a third or more. The widths and the four-phonon share may be too high, and the conductivity too low, since the crystal has stiff bonds, with phonons up to 1252 cm⁻¹, and where such bonds swing, as in a molecular ion, this method can overstate four-phonon scattering.", "A separate calculation of its harmonic spectrum, by frozen waves, found no imaginary mode at its own wavevectors.", "The remaining notes are on the crystal's structure and ground state.", "Without a U, the gap in r²SCAN of a compound with moments on an open d shell can be several times too narrow."]}, "run_times": {"this_property": ["Drawing of randomly displaced supercells: 3 s on 4 vCPUs (AMD EPYC).", "r²SCAN single point, 62 runs (spin-polarised): from 43 s (72 atoms, 18 k-points) to 5.0 min (120 atoms, 40 k-points) on 16 vCPUs (AMD EPYC), summing to 1.8 h.", "PBEsol+U single point, 4 runs (24 atoms, spin-polarised): from 12 s (24 k-points, light settings) to 22 s (36 k-points) on 4 vCPUs (AMD EPYC), summing to 68 s.", "PBEsol+U single point, 2 runs (24 atoms, spin-polarised): 19 s (135 k-points) and 29 s (192 k-points) on 16 vCPUs (AMD EPYC).", "PBEsol+U search for the lowest filling of the orbitals, 2 runs (24 atoms, 9 k-points, spin-polarised, light settings): 7 s each on 4 vCPUs (AMD EPYC).", "PBEsol+U relaxation (24 atoms, 60 k-points, spin-polarised, 9 steps): 32 s on 16 vCPUs (AMD EPYC).", "PBEsol+U single point with band energies, 3 runs (24 atoms, 135 k-points, spin-polarised): from 18 s (bands at 15 k-points) to 43 s (bands at 114 k-points) on 16 vCPUs (AMD EPYC), summing to 80 s.", "phono3py and FourPhonon, phonon Boltzmann transport with three-phonon scattering and randomly sampled four-phonon processes, after a fit of force constants to given forces (12 atoms, 630 three-phonon q-points): 5.1 min on 16 vCPUs (AMD EPYC).", "Together these used 31 vCPU-hours."]}}